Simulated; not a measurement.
{"material": "RuAl(110) on SiC(110) (zinc blende structure)", "family": "metal films on ceramics with which they would react", "design": {"metal": "RuAl(110)", "substrate": "SiC(110)"}, "interface": "RuAl(110) on SiC(110) (zinc blende structure)", "metal_structure": "caesium chloride", "model": "A clean film on a clean face, at 0 K. It is strained to a common cell with at least six of its atoms to a layer, and never to a smaller one or a multiple of that, even where the two lattices match, so it usually meets the face at many different sites. The work of adhesion is the work to part them, or twice the metal's surface energy if that is less. The contact angle follows from it by the Young–Dupré equation.", "method": "r²SCAN+rVV10 with PAW at 450 eV, in the DFT code. The learned potential PET-MAD searched for the face's reconstruction and the film's placing, and DFT relaxed the lowest that it found, with the ceramic's lower half held and the film's outer layers rigid. There is no dipole correction. Each material's crystal and surface energy, and an insulator's band edges, were calculated once beforehand, and aren't among this design's timed runs.", "check_against_measurements": {"summary": "This method failed its check. On 45 pairs that would react, changes in the work of adhesion were 1.3 J/m² from those of liquid drops, mostly read at second hand, where 0.45 was allowed and predicting none gives 0.94. Under half of the large changes had the right sign. The drops' works were divided by 0.78, for temperature. A real drop lies on the products of its reaction, while this film lies on the unreacted crystal. The angle was not scored, and the height and any barrier are unchecked.", "properties": {}}, "known_limit": "The work to part is the strained film's, while the metal's surface energy is the unstrained one. The contact angle, the cap on the work of adhesion and any interface energy therefore mix the two, and may be biased where the strain changes the film's area by over 5%, as it does in this cell. The size of that bias wasn't calculated.", "warnings": ["A barrier below about 1 eV may be no barrier at all, since r²SCAN's Fermi level stops near its own conduction edge, which lies up to 0.8 eV below HSE06's.", "The film is perfectly ordered, and none of its elements is let gather at a face. Its contact angle is only formal."], "work_of_adhesion_J_per_m2": 3.79, "work_to_part_J_per_m2": 3.79, "work_to_part_before_sides_relax_J_per_m2": 4.78, "work_to_part_by_PET_MAD_J_per_m2": 3.32, "given_back_as_sides_relax_J_per_m2": {"film": 0.21, "ceramic": 0.78}, "contact_angle_degrees": 66, "metal_surface_energy_J_per_m2": 2.7, "ceramic_surface_energy_mean_of_both_faces_J_per_m2": 3.4, "first_layer_above_highest_ceramic_atom_angstrom": 1.85, "first_layer_to_nearest_ceramic_atom": {"Al–C": {"least_angstrom": 2.19, "mean_angstrom": 2.56, "film_atoms": 3, "film_atoms_near_the_least": 1, "near_means_within_angstrom": 0.35}, "Al–Si": {"least_angstrom": 2.51, "mean_angstrom": 2.67, "film_atoms": 3, "film_atoms_near_the_least": 3, "near_means_within_angstrom": 0.35}, "Ru–C": {"least_angstrom": 2.18, "mean_angstrom": 2.26, "film_atoms": 3, "film_atoms_near_the_least": 3, "near_means_within_angstrom": 0.35}, "Ru–Si": {"least_angstrom": 2.39, "mean_angstrom": 2.42, "film_atoms": 3, "film_atoms_near_the_least": 3, "near_means_within_angstrom": 0.35}}, "in_the_top_angstrom_of_a_cell_of_the_bare_face": "1 C and 1 Si", "area_angstrom2": 40.2, "film_principal_strains": [0.0336, 0.0336], "angle_as_laid_between_film_shortest_in_plane_bond_and_face_shortest_repeat_degrees": 15.8, "k_mesh": [5, 4, 1], "electron_barrier_with_HSE06_edges_eV": 0.66, "ceramic_HSE06_gap_on_its_mesh_eV": 2.22, "barrier_range_over_the_middle_atoms_eV": 0.28, "barrier_definition": "The bulk's HSE06 conduction edge, lined up on the electrostatic potential at the slab's middle atoms, less the slab's r²SCAN+rVV10 Fermi level. The range is the span of those atoms' line-ups. That span is between single sites of a thin, relaxed slab, and isn't the mean's error. In 173 test designs the innermost atoms alone moved the mean by at most about 0.25 eV.", "bulk_HSE06_and_r2SCAN_edges_seconds_on_16_CPUs": 9, "crystals": ["RuAl is indexed in Pm-3m, with a = 2.977 Å, as DFT relaxed it. It started from the Crystallography Open Database's entry 1527371, which PET-MAD relaxed first."], "structure_relaxed_by_PET_MAD": {"cell_angstrom": [[3.077, 4.352, 0.0], [-6.154, 4.352, 0.0], [0.0, 0.0, 26.833]], "elements": ["C", "C", "C", "Si", "Si", "Si", "C", "C", "C", "Si", "Si", "Si", "C", "C", "C", "Si", "Si", "Si", "C", "C", "C", "Si", "Si", "Si", "C", "C", "C", "Si", "Si", "Si", "C", "C", "C", "Si", "Si", "Si", "Al", "Al", "Al", "Ru", "Ru", "Ru", "Al", "Al", "Al", "Ru", "Ru", "Ru", "Al", "Al", "Al", "Ru", "Ru", "Ru", "Al", "Al", "Al", "Ru", "Ru", "Ru"], "positions_angstrom": [[-4.609, 3.303, 5.5], [1.545, 3.303, 5.5], [-1.532, 3.303, 5.5], [-3.07, 4.153, 5.724], [-3.07, 8.504, 5.724], [0.007, 4.153, 5.724], [-3.073, 5.474, 7.006], [0.004, 1.123, 7.006], [0.004, 5.474, 7.006], [-1.535, 6.537, 6.974], [1.542, 2.186, 6.974], [-1.535, 2.186, 6.974], [-4.616, 3.264, 8.569], [1.538, 3.264, 8.569], [-1.539, 3.264, 8.569], [-3.077, 4.352, 8.569], [0.0, 0.0, 8.569], [0.0, 4.352, 8.569], [-3.084, 5.437, 10.114], [0.005, 1.093, 10.109], [0.004, 5.439, 10.116], [-1.542, 6.519, 10.094], [1.541, 2.18, 10.096], [-1.534, 2.173, 10.094], [-4.634, 3.264, 11.63], [1.562, 3.278, 11.64], [-1.538, 3.283, 11.602], [-3.083, 4.322, 11.654], [-0.0, 0.03, 11.685], [0.004, 4.346, 11.68], [-3.066, 5.276, 13.247], [0.007, 1.166, 13.185], [-0.003, 5.446, 13.206], [-1.601, 6.462, 13.088], [-4.57, 6.479, 13.098], [-1.565, 2.264, 13.173], [-0.41, 6.053, 15.259], [-4.72, 4.509, 15.081], [0.472, 3.104, 15.297], [-1.083, 0.898, 15.078], [-2.011, 3.933, 14.882], [-3.077, 6.679, 14.963], [-1.557, 2.392, 17.17], [-2.584, 5.3, 17.169], [-3.62, 8.157, 17.187], [-0.038, 4.562, 17.201], [-4.118, 3.14, 17.144], [-5.147, 5.966, 17.166], [-0.532, 6.007, 19.227], [-4.635, 4.556, 19.227], [0.494, 3.106, 19.227], [-1.045, 0.93, 19.227], [-2.071, 3.831, 19.227], [-3.096, 6.732, 19.227], [-1.558, 2.38, 21.332], [-2.584, 5.282, 21.332], [-3.609, 8.183, 21.332], [-0.019, 4.556, 21.332], [-4.122, 3.106, 21.332], [-5.148, 6.007, 21.332]]}, "structure_relaxed_by_DFT": {"cell_angstrom": [[3.077, 4.352, 0.0], [-6.154, 4.352, 0.0], [0.0, 0.0, 26.833]], "elements": ["C", "C", "C", "Si", "Si", "Si", "C", "C", "C", "Si", "Si", "Si", "C", "C", "C", "Si", "Si", "Si", "C", "C", "C", "Si", "Si", "Si", "C", "C", "C", "Si", "Si", "Si", "C", "C", "C", "Si", "Si", "Si", "Al", "Al", "Al", "Ru", "Ru", "Ru", "Al", "Al", "Al", "Ru", "Ru", "Ru", "Al", "Al", "Al", "Ru", "Ru", "Ru", "Al", "Al", "Al", "Ru", "Ru", "Ru"], "positions_angstrom": [[-4.609, 3.303, 5.5], [1.545, 3.303, 5.5], [-1.532, 3.303, 5.5], [-3.07, 4.153, 5.724], [-3.07, 8.504, 5.724], [0.007, 4.153, 5.724], [-3.073, 5.474, 7.006], [0.004, 1.123, 7.006], [0.004, 5.474, 7.006], [-1.535, 6.537, 6.974], [1.542, 2.186, 6.974], [-1.535, 2.186, 6.974], [-4.616, 3.264, 8.569], [1.538, 3.264, 8.569], [-1.539, 3.264, 8.569], [-3.077, 4.352, 8.569], [0.0, 0.0, 8.569], [0.0, 4.352, 8.569], [-3.082, 5.446, 10.113], [0.009, 1.102, 10.105], [0.009, 5.448, 10.111], [-1.538, 6.529, 10.095], [1.544, 2.188, 10.094], [-1.529, 2.184, 10.094], [-4.629, 3.274, 11.631], [1.568, 3.286, 11.635], [-1.53, 3.298, 11.598], [-3.077, 4.332, 11.653], [0.002, 0.035, 11.676], [0.009, 4.357, 11.672], [-3.052, 5.284, 13.254], [0.008, 1.189, 13.166], [0.019, 5.471, 13.182], [-1.583, 6.463, 13.082], [-4.567, 6.49, 13.093], [-1.554, 2.28, 13.173], [-0.399, 6.045, 15.254], [-4.763, 4.474, 15.093], [0.454, 3.079, 15.303], [-1.095, 0.854, 15.071], [-2.032, 3.931, 14.918], [-3.076, 6.642, 14.96], [-1.575, 2.368, 17.152], [-2.601, 5.283, 17.169], [-3.642, 8.126, 17.168], [-0.056, 4.535, 17.195], [-4.133, 3.112, 17.144], [-5.173, 5.938, 17.163], [-0.55, 5.985, 19.208], [-4.652, 4.535, 19.208], [0.476, 3.084, 19.208], [-1.062, 0.908, 19.209], [-2.088, 3.809, 19.209], [-3.114, 6.71, 19.209], [-1.575, 2.359, 21.314], [-2.601, 5.26, 21.314], [-3.627, 8.161, 21.314], [-0.037, 4.534, 21.314], [-4.14, 3.084, 21.314], [-5.165, 5.985, 21.314]]}, "notes_on_the_results": {"warnings": ["By PET-MAD's energies of known phases, these two would react, by 0.06 eV an atom. This is their contact before any new phase has grown."]}, "run_times": ["search of a film's placings with PET-MAD (60 atoms): 48 s on 16 vCPUs (AMD EPYC).", "r²SCAN+rVV10 relaxation of a slab, 5 runs (24 to 60 atoms): 51 to 182 s each on 16 vCPUs (Intel Xeon).", "r²SCAN+rVV10 levels of a slab (60 atoms): 38 s on 16 vCPUs (Intel Xeon)."]}